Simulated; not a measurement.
{"formula": "BaBePuN3", "space_group": "P2_1/m", "property": "magnetic ground state among collinear orders", "method": {"name": "r²SCAN", "program": "dft", "known_error": "On compounds of Ce, Yb and the actinides in our tests, it told rightly whether a magnet has a net moment or is an antiferromagnet in 29 of 41, and gave moments to 30 of 43 that have no magnetic order."}, "notes": ["The moments are spins alone, and a site's is that within a sphere whose radius is about 0.4 of its atom's shortest bond.", "A label such as N1 counts that element's sites, in the structure's order.", "The values with spin–orbit coupling rest on a further run, with no atom moved and the spins started along c. All the others leave it out. A small change in an actinide's spin doesn't show that the coupling matters little.", "The polarisation is averaged over about 0.1 eV.", "A partly filled 5f shell has several states in r²SCAN, and a calculation can end in one that is up to 0.1 eV per atom above the lowest, with another gap and another ranking of the magnetic orders. In our tests, r²SCAN's volumes for metals with moments on plutonium ran from 6% too small to 10% too large.", "The moments on plutonium are the spins alone, without the orbital moment, which opposes the spin and is usually as large or larger. The real moments on plutonium, and their order, may be quite different, and in many such metals they vanish.", "r²SCAN can give a metal moments that are too large, or that the real one lacks, and can choose the wrong order."], "caution": "Some of these results are doubtful; see the notes after them.", "values": {"magnetic_order": "ferromagnetic", "kind_of_order_is_decided_in_this_method": false, "net_moment_μB_per_formula_unit": 3.0, "magnetisation_T": 0.38, "site_moments_μB": {"Pu": 3.04, "N1": -0.1, "N2": -0.12, "N3": -0.27}, "spin_polarisation_at_fermi_level_percent": 100, "whole_band_gap_of_the_insulating_spin_eV": 2.26, "with_spin_orbit": {"sizes_of_spin_moments_μB": {"Pu": 2.82, "N": {"from": 0.09, "to": 0.22}}, "net_spin_moment_μB_per_formula_unit": 2.86}, "without_it_on_the_same_k_points": {"sizes_of_spin_moments_μB": {"Pu": 3.04, "N": {"from": 0.1, "to": 0.27}}, "net_spin_moment_μB_per_formula_unit": 3.0}, "list_of_orders": [{"order": "parallel spins", "energy_meV_per_magnetic_atom": 0}, {"order": "spins opposed in none of the Pu–Pu pairs at 3.46 Å, none at 6.07 Å and all at 6.36 Å", "energy_meV_per_magnetic_atom": 1.4}, {"order": "spins opposed in none of the Pu–Pu pairs at 3.46 Å, all at 6.07 Å and all at 6.36 Å", "energy_meV_per_magnetic_atom": 6.0}, {"order": "spins opposed in none of the Pu–Pu pairs at 3.46 Å, all at 6.07 Å and none at 6.36 Å", "energy_meV_per_magnetic_atom": 6.1}]}, "structure": {"cell": {"a": 7.408, "b": 3.457, "c": 7.585, "beta": 107.8}, "sites": [["Ba", "2e", 0.2454, 0.25, 0.2004], ["Be", "2e", 0.6024, 0.25, 0.0681], ["Pu", "2e", 0.1646, 0.25, 0.6752], ["N", "2e", 0.4614, 0.25, 0.8469], ["N", "2e", 0.842, 0.25, 0.1331], ["N", "2e", 0.8583, 0.25, 0.535]], "relaxed_in": "r²SCAN", "starting_structure": "a calculated one from the Alexandria database"}, "ground_state": {"method": "r²SCAN", "program": "dft", "energy_above_hull_meV_per_atom": 35}, "notes_on_the_results": {"notes": ["By their coarse meshes of k-points, the list's energies can be several meV off.", "The magnetic order is undecided, since the lowest states are too close to rank with confidence. One of them has opposed spins and no net moment, and the values are for another.", "This is the lowest state found from 11 collinear starts. The list's distances and energies, per Pu, are from rougher runs with fewer k-points, on the structure relaxed from parallel spins. With the two compared states relaxed and with the full k-points, the best other state lies 1.2 meV per Pu higher. The list leaves out further states, from +49 up.", "It is a half-metal, with its gap in the minority spin. DFT can miss strong correlation in the 5f bands of plutonium, so the real states at the Fermi level may be quite different.", "The ground state's bands, in r²SCAN, touch or overlap only slightly, and that functional can close a real gap."]}}